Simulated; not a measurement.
{"molecule": "GeH3(NiPr2)", "what": "The cross section and rate for the ionisation of (diisopropylamino)germane by electrons, with its polarisability, in the gas", "formula": "C6H17GeN", "ligands": {"NiPr2": "diisopropylamido"}, "about": "Each species is calculated as one molecule in vacuum, in its lowest form found. Molecules are chosen to fill series, and some have never been made.", "series": ["The ions of MH3(NiPr2), in the gas", "The ions of Ge(NiPr2)X3, in the gas", "The ions of GeH3X, in the gas"], "method": {"structure": "The lowest form found of the neutral, a singlet, from starts that the learned potential OrbMol-v2 proposed. It was relaxed in ωB97X-D3(BJ), in PySCF.", "cross_section": "The binary-encounter-Bethe (BEB) model of Kim and Rudd (Phys. Rev. A 50, 3954), a formula with no fitted constant, on the binding and kinetic energies of Hartree–Fock orbitals from PySCF 2.15.1. Those are in def2-TZVP. The level with the largest share (98%) of the orbital that ωB97X-D3(BJ)'s ion lacks is moved to ωB97M-V's vertical ionisation energy, as is any that lies above that, and the others keep Hartree–Fock's energies, which are often too deep. The rates depend strongly on those levels, so they're rougher than the peak. It's the total over all the ions that a collision gives, but leaves out excitation followed by autoionisation. Orbitals of like energies are listed together. Atoms beyond Ne have that basis uncontracted, and SBKJC core potentials, after Huo and Kim (Chem. Phys. Lett. 319, 576). Ionisation from those cores is left out.", "on_G₀W₀'s_levels": "The same sum, on ωB97X-D3(BJ)'s orbitals in that basis, with their binding energies from PySCF's G₀W₀ (density-fitted, by analytic continuation), and with no level moved. Each estimates a band of the photoelectron spectrum, without spin–orbit coupling, though beyond about 20 eV a real band often breaks up into satellites. Levels that DFT puts deeper than 40 eV only keep DFT's energies, and are marked so. A level's make-up is Löwdin's, in the free atoms' orbitals.", "dipole_and_polarisability": "ωB97M-V without its VV10 term, in PySCF, with all electrons in x2c-TZVPPall and diffuse functions. The polarisability is the electronic part alone, from the dipole in small static fields."}, "checks_against_measurements": ["On 13 measured peak cross sections of main-group molecules (etchants, CO2 and halides of Si, Ga, Ge and Sn), BEB on Hartree–Fock's levels is off by a mean of 1.54 Å² (20.6%), and it misses the limits that were set beforehand (20% in values, 50% in their differences, and 85% of those with the right sign). Its mean signed error is -9.8%, and its largest is 3.71 Å². Its differences between related molecules are 38% off, and 10 of the 11 that are clearly not zero have the right sign. On those 13, BEB on G₀W₀'s levels is off by 22.7%, and misses the limits too. On 7 more (alcohols, oxides of nitrogen and C2H2), which are too few to judge, the two are off by 12.5% and 20.6%, or 16.1% and 19.5% with a rough value for SiMe4.", "The rates, and the cross sections away from the peak, aren't checked.", "On 240 measured photoelectron bands up to 20 eV, of 50 small closed-shell molecules with no metal (matched in order), G₀W₀ is off by a mean of 0.24 eV (1.6%) and at most 1.0 eV, which passes the limit of 3% that was set beforehand. On 58 measured first bands of closed shells, many with heavy atoms, G₀W₀ is off by a mean of 0.15 eV (1.3%) and at most 0.5 eV, which passes the limit of 3% that was set beforehand. Radicals' aren't checked.", "On 16 measured polarisabilities (of hydrides, halides, three metallocenes and OsO4), ωB97M-V is off by a mean of 0.31 Å³ (3.6%), which passes the limit of 6% that was set beforehand, as do its trends. It had no case like this one, so this counts as unchecked."], "vertical_ionisation_energy_eV": {"ωB97M-V": 7.77, "PBE0-D3(BJ)": 7.57, "r²SCAN-D4": 7.48, "B2GP-PLYP-D3(BJ)": 7.74}, "Hartree–Fock_orbitals_[binding_eV,kinetic_eV,electrons]": [[9.2, 44.2, 2, "moved to the ionisation energy"], [11.7, 33.4, 2], [12.5, 22.7, 4], [12.8, 23.7, 2], [12.9, 33.6, 2], [13.6, 31.6, 4], [14.1, 29.4, 2], [14.5, 27.1, 4], [15.1, 28.1, 2], [15.5, 26.5, 2], [16.1, 27.6, 4], [16.8, 27.0, 2], [17.7, 25.1, 2], [19.1, 25.5, 2], [21.0, 27.0, 2], [22.2, 33.7, 2], [25.3, 34.8, 4], [26.7, 39.1, 2], [28.7, 36.1, 2], [32.5, 43.2, 2], [305.5, 435.9, 12], [422.5, 601.9, 2]], "BEB_cross_section_Å²": {"8 eV": 0.0426, "10 eV": 0.44, "12 eV": 0.832, "15 eV": 2.63, "20 eV": 7.57, "30 eV": 15.0, "50 eV": 21.1, "70 eV": 22.4, "100 eV": 21.7, "200 eV": 17.1, "500 eV": 9.9, "1000 eV": 5.98}, "its_peak": {"eV": 73, "Å²": 22.4}, "BEB_rate_coefficient_for_Maxwellian_electrons_m³_per_s": {"kT = 2 eV": {"value": 6.1e-16, "with_the_methods'_highest_and_lowest_ionisation_energies": [6.1e-16, 7.1e-16]}, "kT = 3 eV": {"value": 4.3e-15, "with_the_methods'_highest_and_lowest_ionisation_energies": [4.3e-15, 4.7e-15]}, "kT = 5 eV": {"value": 2.8e-14, "with_the_methods'_highest_and_lowest_ionisation_energies": [2.8e-14, 2.9e-14]}, "kT = 10 eV": {"value": 1.5e-13, "with_the_methods'_highest_and_lowest_ionisation_energies": [1.5e-13, 1.5e-13]}}, "on_G₀W₀'s_levels": {"G₀W₀_levels_[binding_eV,kinetic_eV,electrons,make-up]": [[8.1, 45.6, 2, "69% N 2p"], [11.0, 34.2, 2, "37% C 2p, 34% H 1s"], [11.8, 30.8, 2, "42% C 2p, 40% H 1s"], [12.1, 20.4, 4, "50% H 1s, 29% Ge 4p"], [12.1, 32.9, 2, "66% C 2p, 27% H 1s"], [12.7, 32.3, 4, "54% C 2p, 32% H 1s"], [13.2, 29.8, 2, "45% C 2p, 34% H 1s"], [13.7, 27.6, 4, "58% C 2p, 38% H 1s"], [14.1, 28.8, 2, "69% C 2p, 27% H 1s"], [14.7, 28.1, 4, "56% C 2p, 26% H 1s"], [14.9, 27.3, 2, "64% C 2p, 28% H 1s"], [15.5, 27.9, 2, "59% C 2p, 23% H 1s"], [16.3, 26.0, 2, "57% C 2p, 23% H 1s"], [17.4, 29.3, 2, "33% H 1s, 33% C 2p"], [19.0, 26.2, 2, "28% H 1s, 22% Ge 4s"], [19.9, 32.1, 2, "28% H 1s, 25% C 2s"], [22.3, 35.7, 4, "48% C 2s, 33% H 1s"], [23.2, 39.8, 2, "37% C 2s, 22% H 1s"], [24.9, 37.0, 2, "61% C 2s, 21% H 1s"], [27.5, 43.5, 2, "36% N 2s, 33% C 2s"], [279.6, 435.5, 12, "99% C 1s", "DFT's"], [391.4, 601.4, 2, "100% N 1s", "DFT's"]], "BEB_cross_section_Å²": {"10 eV": 0.338, "12 eV": 0.797, "15 eV": 3.4, "20 eV": 9.18, "30 eV": 17.4, "50 eV": 23.8, "70 eV": 24.9, "100 eV": 23.9, "200 eV": 18.6, "500 eV": 10.8, "1000 eV": 6.47}, "its_peak": {"eV": 70, "Å²": 24.9}, "BEB_rate_coefficient_for_Maxwellian_electrons_m³_per_s": {"kT = 2 eV": 6.4e-16, "kT = 3 eV": 5e-15, "kT = 5 eV": 3.3e-14, "kT = 10 eV": 1.7e-13}, "agreement": "Its first level, at 8.08 eV, is 4% above ωB97M-V's vertical ionisation energy. Its peak is 11% above that on Hartree–Fock's levels, and its rate at kT = 3 eV is 15% above theirs."}, "in_ωB97M-V": {"dipole_moment_D": 0.76, "mean_polarisability_Å³": 17.0}, "atoms_in_ωB97X-D3(BJ)_Å": "Ge 0.000 0.000 0.000; H -0.139 -1.530 0.038; H -0.216 0.472 -1.459; H 1.408 0.431 0.442; C -1.221 2.450 2.990; C -0.976 2.163 1.505; C -1.784 3.110 0.607; N -1.173 0.744 1.192; C -2.533 0.205 1.317; C -2.540 -1.041 2.206; C -3.200 -0.071 -0.036; H -0.599 1.791 3.614; H -2.275 2.288 3.267; H -0.975 3.497 3.231; H 0.092 2.368 1.316; H -2.868 2.982 0.763; H -1.541 4.163 0.824; H -1.568 2.920 -0.456; H -3.138 0.974 1.825; H -2.115 -0.808 3.194; H -1.934 -1.844 1.758; H -3.564 -1.427 2.344; H -4.244 -0.398 0.096; H -2.674 -0.874 -0.580; H -3.195 0.827 -0.670", "run_times": ["ωB97X-D3(BJ) relaxations of a neutral species, with its vibrations, and its single points in four functionals and with spin–orbit coupling, and its ions at that structure, its Hartree–Fock orbitals and its dipole in small fields, in PySCF (25 atoms): 1,273 s on 8 vCPUs (AMD EPYC).", "ωB97X-D3(BJ) single points of a neutral and its cation, with the neutral's Hartree–Fock orbitals and G0W0 levels, in PySCF (25 atoms): 222 s on 8 vCPUs (AMD EPYC)."]}